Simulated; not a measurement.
{"formula": "Cs8Au2S3", "space_group": "Cmmm", "property": "Bader charges", "method": {"name": "r²SCAN+rVV10, with Bader's analysis of the density", "program": "our DFT code", "known_error": "In our tests on over 100 crystals, our DFT code's and VASP's mean charges of an element differed by 0.01 e in the median, and by about 0.3 e at most, in perchlorates, where our DFT code's match a calculation with all the electrons."}, "notes": ["Sites are numbered by element in the order of the structure's list, and are given only where an element's atoms differ by 0.05 e or more.", "A Bader charge is not an oxidation state: in a salt it's usually smaller, and in an alloy it also counts how the atoms share the space.", "Our own script averages the atoms' charges, and gives any maximum of the density on a bond between two like atoms of a non-metal or metalloid to those atoms.", "The values leave out spin–orbit coupling.", "The remaining notes are on the crystal's structure and ground state.", "The gap in r²SCAN+rVV10 is typically 20 to 30% too narrow, by our tests."], "values": {"mean_charges_e": {"Cs": 0.74, "Au": -0.82, "S": -1.44}, "charges_of_unlike_sites_e": {"S1": -1.4, "S2": -1.46}, "mean_basin_volumes_Å3": {"Cs": 39.2, "Au": 48.5, "S": 39.9}}, "structure": {"cell": {"a": 11.86, "b": 16.757, "c": 5.791}, "sites": [["Cs", "4i", 0, 0.1218, 0], ["Cs", "4i", 0, 0.3926, 0], ["Cs", "8q", 0.2338, 0.388, 0.5], ["Au", "4j", 0, 0.2437, 0.5], ["S", "2c", 0.5, 0, 0.5], ["S", "4g", 0.2234, 0, 0]], "relaxed_in": "r²SCAN+rVV10", "starting_structure": "a calculated one from the Alexandria database"}, "ground_state": {"method": "r²SCAN+rVV10", "program": "our DFT code", "energy_above_hull_meV_per_atom": 81, "magnetic_order": "none"}, "notes_on_the_results": {"notes": ["The basins leave out 8% of the cell, where the density is under 0.001 electrons per bohr³."]}, "run_times": {"this_property": ["Our DFT code, r²SCAN+rVV10 single point with Bader charges (13 atoms, 80 k-points): 25 s on 4 vCPUs (AMD EPYC)."]}}